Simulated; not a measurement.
{"material": "AlN with Sc on 45.8% of the cation sites, stress-free", "wanted": "its permittivity, stiffness and piezoelectric constants", "series": ["AlN with n Sc on cation sites, in a cell of 48 formula units, stress-free: the number n changes"], "method": "Plane-wave PAW DFT in our DFT code, at 0 K, in a neutral periodic cell of 48 formula units, Al26Sc22N48, with a smooth cutoff centred at 570 eV (510 in HSE06). Structures were searched with the learned potential PET-MAD, and relaxed on the forces of r²SCAN+rVV10. The cations are in one fixed quasi-random arrangement. The cell's a and c are relaxed, and it keeps its hexagonal shape. Values in r²SCAN, PBEsol, LDA and HSE06 are each relaxed again in that functional, on its own lattice. Gaps are between the last filled and the first empty level on four k-points that include Γ, after a search for lower electronic states. Optical permittivities and Born charges are by perturbation theory, on k-points that our DFT code refines. The ions' harmonic response, the stiffness and the Berry phases are by finite differences on the k-point (¼, ¼, ¼), and in HSE06 on those four points.", "definitions": "Permittivities are relative and at fixed strain, stiffnesses are at fixed field, and piezoelectric constants are the proper ones. All are those of one domain, with no part from moving walls, hopping defects or a change of phase. Axis 3 is c, from a cation to the anion that it bonds along c, and the tensors are averaged about it. d33f = e33/C33 and e31f = e31 − e33·C13/C33 are a clamped film's, kt² = e33²/(e33² + ε₀·ε33·C33), and the sound speed is the longitudinal one at open circuit. The effective polar frequency is that at which one vibration with all the Born charges' strength would give the ions' part of the permittivity. The shifts are means along axis 3, for a field or a strain along it, and linearity is tested only there. Coordinations are Hoppe's effective ones.", "known_errors": ["Mean errors of r²SCAN+rVV10 against measurements at room temperature, with marks that were set beforehand: undoped wurtzites' stiffness, 5% on 15 values (mark 10%); undoped wurtzites' piezoelectric constants, 17% on 6 values (mark 20%); undoped wurtzites' static permittivity, 8% on 5 values (mark 15%); AlScN's stiffness, 5% on 14 values (mark 10%) and 8% on 6 changes with doping (mark 50%); AlScN's piezoelectric constants e, 10% on 11 values (mark 20%) and 22% on 2 changes with doping (mark 50%); AlScN's piezoelectric constants d, 13% on 7 values (mark 30%); d33 in wurtzite alloys other than AlScN, 57% on 4 values (mark 30%), which misses; their gain in d33, 37% on 6 changes with doping (mark 50%); AlN alloys' coupling, 36% on 7 values (mark 30%) and 65% on 2 changes with doping (mark 50%), which misses; AlN alloys' sound speed, 6% on 5 values (mark 7%) and 20% on 3 changes with doping (mark 50%); AlN alloys' static permittivity, 19% on 8 values (mark 20%); wurtzites' optical permittivity, 12% on 11 values (mark 10%) and 37% on 5 changes with doping (mark 50%), which misses.", "For AlN and its alloys alone, the sizes were off by these amounts: static permittivity −35 to +15% (9 values); constants e −13 to +24% (14 values); constants d −22 to +28% (9 values); coupling −4 to +94% (7 values); stiffness −16 to +14% (19 values); optical permittivity −6 to −3% (3 values).", "Most alloys' measured values are films' or resonators', and laboratories differ by up to about half, so that error may not all be the method's. Strained films, GaN's piezoelectric constants and hosts other than AlN, GaN and ZnO weren't checked against measurements.", "Against denser k-meshes, in three alloys, the semilocal permittivities, stiffnesses and e33 moved by 0.2% at most, and the shears' e by under 2%.", "In 8 polar cells VASP, along our DFT code's patterns of shifts, differed on average by 12.6% in the ions' part of ε33, 1.2% in e33 and 0.3% in C33.", "In 12 nitride alloys, the standard deviation between two or three quasi-random arrangements was 0 to 8% in e33, 1 to 12% in d33f and 0 to 5% in ε33."], "doubts": ["Some of these results are doubtful; see the notes after them."], "phases": {"wurtzite": {"static_permittivity_33": {"r²SCAN+rVV10": 15.56, "r²SCAN": 15.14, "PBEsol": 18.46, "HSE06": 15.19}, "static_permittivity_11": {"r²SCAN+rVV10": 9.98, "r²SCAN": 10.02, "PBEsol": 10.63, "HSE06": 9.72}, "optical_permittivity_33": {"r²SCAN+rVV10": 5.54, "r²SCAN": 5.5, "PBEsol": 6.18, "HSE06": 5.22}, "optical_permittivity_11": {"r²SCAN+rVV10": 5.25, "r²SCAN": 5.22, "PBEsol": 5.75, "HSE06": 4.95}, "e33_C_per_m2": {"r²SCAN+rVV10": 3.36, "r²SCAN": 3.12, "PBEsol": 4.01, "HSE06": 3.3}, "e31_C_per_m2": {"r²SCAN+rVV10": -0.85, "r²SCAN": -0.79, "PBEsol": -0.95, "HSE06": -0.82}, "e15_C_per_m2": {"r²SCAN+rVV10": -0.17, "r²SCAN": -0.17, "PBEsol": -0.15, "HSE06": -0.16}, "d33_pm_per_V": {"r²SCAN+rVV10": 73.4, "r²SCAN": 56.2, "PBEsol": 240.8, "HSE06": 70.1}, "d31_pm_per_V": {"r²SCAN+rVV10": -24.7, "r²SCAN": -19.1, "PBEsol": -78.0, "HSE06": -23.5}, "d15_pm_per_V": {"r²SCAN+rVV10": -1.6, "r²SCAN": -1.6, "PBEsol": -1.4, "HSE06": -1.5}, "d33f_pm_per_V": {"r²SCAN+rVV10": 23.97, "r²SCAN": 21.01, "PBEsol": 37.45, "HSE06": 23.43}, "e31f_C_per_m2": {"r²SCAN+rVV10": -4.21, "r²SCAN": -3.66, "PBEsol": -6.18, "HSE06": -4.09}, "thickness_coupling_kt2_percent": {"r²SCAN+rVV10": 36.8, "r²SCAN": 32.8, "PBEsol": 47.9, "HSE06": 36.5}, "C33_GPa": {"r²SCAN+rVV10": 140, "r²SCAN": 148, "PBEsol": 107, "HSE06": 141}, "C11_GPa": {"r²SCAN+rVV10": 293, "r²SCAN": 292, "PBEsol": 281, "HSE06": 296}, "C12_GPa": {"r²SCAN+rVV10": 158, "r²SCAN": 152, "PBEsol": 162, "HSE06": 155}, "C13_GPa": {"r²SCAN+rVV10": 140, "r²SCAN": 137, "PBEsol": 140, "HSE06": 140}, "C44_GPa": {"r²SCAN+rVV10": 108, "r²SCAN": 105, "PBEsol": 110, "HSE06": 109}, "sound_speed_along_c_km_per_s": {"r²SCAN+rVV10": 8.03, "r²SCAN": 8.04, "PBEsol": 7.7, "HSE06": 8.04}, "gap_eV": {"r²SCAN+rVV10": 3.23, "r²SCAN": 3.37, "PBEsol": 2.45, "HSE06": 4.16}, "lattice_constants_A": {"r²SCAN+rVV10": [3.341, 4.919], "r²SCAN": [3.338, 4.961], "PBEsol": [3.364, 4.809], "HSE06": [3.339, 4.934]}, "no_value": {"LDA": "It flattened into the non-polar layered structure. It ended with a mean buckling of 0.0 Å, 24 columns flat, and its atoms 0.11 Å rms sideways from their sites."}, "what_explains_them_in_r²SCAN+rVV10": {"c_over_a": 1.473, "mean_u": 0.408, "least_and_most_buckling_of_a_column_A": [0.28, 0.57], "volume_per_cation_site_A3": 23.77, "density_g_per_cm3": 3.439, "by_element": {"Al": {"coordination": 4.0, "bond_A": 1.914, "bader_charge_e": 2.49, "born_charge_11_33_e": [2.67, 2.84], "shift_against_N_pm_per_MV_per_cm": 0.33, "shift_against_N_pm_per_percent_of_strain": 1.32}, "Sc": {"coordination": 4.0, "bond_A": 2.082, "bader_charge_e": 1.88, "born_charge_11_33_e": [3.04, 3.25], "shift_against_N_pm_per_MV_per_cm": 0.53, "shift_against_N_pm_per_percent_of_strain": 2.45}, "N": {"coordination": 3.8, "bond_A": 1.973, "bader_charge_e": -2.21, "born_charge_11_33_e": [-2.84, -3.03]}}, "largest_shear_stress_that_the_held_shape_leaves_GPa": 1.0, "effective_polar_frequency_11_33_per_cm": [599, 438], "ions'_part_of_the_permittivity_33": {"linear": 10.02, "between fields of ±1 MV/cm": 10.01}, "with_the_ions_clamped": {"e33_C_per_m2": -0.45, "C33_GPa": 325}, "ions'_part_of_e33_C_per_m2": {"linear": 3.8, "between strains of ±0.5%": 3.81}}}}, "changes": {"from": "AlN, stress-free", "the wurtzite phase's static permittivity along c": {"r²SCAN+rVV10": 6.41, "r²SCAN": 5.97, "PBEsol": 8.67, "HSE06": 6.04, "methods_agree_on_the_sign": "yes"}, "the wurtzite phase's e33, in C/m²": {"r²SCAN+rVV10": 1.85, "r²SCAN": 1.66, "PBEsol": 2.42, "HSE06": 1.77, "methods_agree_on_the_sign": "yes"}, "the wurtzite phase's d33 with its plane clamped, in pm/V": {"r²SCAN+rVV10": 20.05, "r²SCAN": 17.2, "PBEsol": 32.97, "HSE06": 19.41, "methods_agree_on_the_sign": "yes"}, "the wurtzite phase's thickness coupling kt², in %": {"r²SCAN+rVV10": 30.0, "r²SCAN": 26.4, "PBEsol": 40.3, "HSE06": 29.4, "methods_agree_on_the_sign": "yes"}, "the wurtzite phase's C33, in GPa": {"r²SCAN+rVV10": -244, "r²SCAN": -236, "PBEsol": -247, "HSE06": -240, "methods_agree_on_the_sign": "yes"}}, "r²SCAN+rVV10_structure_of_the_wurtzite_phase": {"cell_A": [[10.022, 0.0, 0.0], [0.0, 11.572, 0.0], [0.0, 0.0, 9.838]], "fractional_positions": {"Al": "0.9937 0.0063 0.9987; 0.1637 0.2420 0.0004; 0.9944 0.0055 0.5089; 0.1506 0.2527 0.5074; 0.9944 0.1680 0.7557; 0.1555 0.4097 0.7566; 0.9928 0.6655 0.2621; 0.9906 0.4946 0.5129; 0.9939 0.6678 0.7461; 0.1599 0.9226 0.7569; 0.3377 0.1750 0.2638; 0.5043 0.4112 0.2647; 0.5130 0.2483 0.5075; 0.5115 0.9224 0.2602; 0.5058 0.9184 0.7483; 0.8349 0.2505 0.9970; 0.6773 0.0025 0.5105; 0.8342 0.2492 0.5126; 0.6766 0.1647 0.7532; 0.8317 0.4139 0.7528; 0.6662 0.4933 0.0006; 0.8334 0.9128 0.2617; 0.6803 0.4995 0.5082; 0.8326 0.7473 0.5070; 0.6789 0.6652 0.7577; 0.8403 0.9182 0.7456", "Sc": "0.9971 0.1629 0.2467; 0.1578 0.4109 0.2411; 0.9919 0.4979 0.9850; 0.1584 0.7533 0.9949; 0.1603 0.9239 0.2399; 0.1518 0.7564 0.4954; 0.3367 0.0081 0.9987; 0.5019 0.2529 0.9927; 0.3354 0.0035 0.4869; 0.3283 0.1684 0.7314; 0.5092 0.4178 0.7327; 0.3351 0.4919 0.9962; 0.5037 0.7510 0.9878; 0.3333 0.6677 0.2527; 0.3257 0.4877 0.4911; 0.5143 0.7522 0.5022; 0.3276 0.6674 0.7377; 0.6775 0.9994 0.9911; 0.6671 0.1626 0.2497; 0.8287 0.4175 0.2507; 0.8397 0.7546 0.9960; 0.6703 0.6650 0.2421", "N": "0.9793 0.9945 0.1901; 0.1780 0.2354 0.1938; 0.9925 0.1660 0.4595; 0.1407 0.4089 0.4523; 0.0003 0.0059 0.7012; 0.1443 0.2545 0.6983; 0.9976 0.1680 0.9520; 0.1612 0.3995 0.9539; 0.9928 0.5139 0.1954; 0.1521 0.7459 0.2177; 0.9835 0.6546 0.4581; 0.1495 0.9310 0.4478; 0.9964 0.4989 0.7111; 0.1489 0.7611 0.7115; 0.9985 0.6660 0.9343; 0.1557 0.9309 0.9563; 0.3527 0.0119 0.2240; 0.4921 0.2552 0.2103; 0.3317 0.1882 0.4654; 0.5210 0.4108 0.4650; 0.3321 0.9857 0.7047; 0.5181 0.2401 0.7012; 0.3231 0.1757 0.9401; 0.5114 0.4221 0.9405; 0.3430 0.4897 0.2244; 0.5001 0.7651 0.2095; 0.3322 0.6682 0.4729; 0.5212 0.9264 0.4544; 0.3154 0.4878 0.7069; 0.5185 0.7522 0.7180; 0.3293 0.6646 0.9559; 0.5031 0.9215 0.9385; 0.6740 0.9866 0.2043; 0.8328 0.2513 0.1882; 0.6746 0.1647 0.4623; 0.8337 0.4103 0.4647; 0.6741 0.0005 0.7055; 0.8342 0.2497 0.7053; 0.6799 0.1713 0.9475; 0.8184 0.4072 0.9463; 0.6508 0.4910 0.1936; 0.8456 0.7561 0.2088; 0.6823 0.6574 0.4533; 0.8364 0.9153 0.4590; 0.6866 0.5094 0.6986; 0.8337 0.7529 0.7025; 0.6750 0.6523 0.9544; 0.8501 0.9228 0.9335"}}, "notes_on_the_results": {"doubts": ["The wurtzite phase's softest strain has a modulus of 43 GPa in r²SCAN+rVV10, 52 GPa in r²SCAN, 16 GPa in PBEsol and 44 GPa in HSE06, so the constants d that involve it are uncertain.", "The methods disagree widely on the wurtzite phase's d33 with its plane clamped, in pm/V: from 21.01 to 37.45."]}, "run_times": ["one phase's search with PET-MAD, and its r²SCAN+rVV10 relaxations in our DFT code (96 atoms): 175 s on 4 vCPUs (AMD EPYC).", "one phase's search with PET-MAD, and its r²SCAN+rVV10 relaxations in our DFT code (96 atoms): 136 s on 8 vCPUs (AMD EPYC).", "r²SCAN+rVV10 relaxations and responses to fields and strains, for 1 phase, in our DFT code (96 atoms): 1,101 s on 8 vCPUs (AMD EPYC).", "the phases relaxed again in r²SCAN, in our DFT code, with steps from PET-MAD (96 atoms): 66 s on 4 vCPUs (AMD EPYC).", "r²SCAN relaxations and responses to fields and strains, for 1 phase, in our DFT code (96 atoms): 655 s on 8 vCPUs (AMD EPYC).", "the phases relaxed again in PBEsol, in our DFT code, with steps from PET-MAD (96 atoms): 48 s on 4 vCPUs (AMD EPYC).", "PBEsol relaxations and responses to fields and strains, for 1 phase, in our DFT code (96 atoms): 744 s on 8 vCPUs (AMD EPYC).", "the phases relaxed again in LDA, in our DFT code, with steps from PET-MAD (96 atoms): 163 s on 4 vCPUs (AMD EPYC).", "HSE06 relaxations and responses to fields and strains, for 1 phase, in our DFT code (96 atoms): 152 s on one H200."]}